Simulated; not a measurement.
{"material": "amorphous Cu₆₃N₁₆Ti₁₄Ni₇", "family": "amorphous metals", "design": {"base": "Cu", "second": "Ti", "second_percent": 14, "third": "N", "third_percent": 16, "fourth": "Ni", "fourth_percent": 7}, "nominal_atomic_percent": {"Cu": 63.0, "N": 16.0, "Ni": 7.0, "Ti": 14.0}, "method": "One cell of this glass, which learned potentials quenched from the melt and DFT then relaxed. One cell's values scatter about the glass's. Where there is nitrogen, springs keep its atoms from pairing while a cell is hot, so a real melt might lose that nitrogen as gas. So fast a quench leaves more disorder than a real glass has, and the composition may really crystallise or unmix. VASP then calculated the cells in r²SCAN at one k-point, without spin. A cell counts as relaxed if no force is over 0.15 eV/Å. A learned potential proposes how the ions follow a strain, and directions in which it slides are pinned. That can leave one cell's modulus a fifth too high. The moduli are Voigt's averages, an upper bound. Neighbours are counted within the mean of their solid-angle shells (but within 0.4 Å of the sum of their covalent radii for a pair with N), and their means are over the atoms. The mean bond length is over all those pairs. The check against measurements used each kind of bond's median instead, and not this mean. The formation energy is from the elements' crystals and molecules, whose runs had their own cutoff and k-meshes, with no correction.", "check_against_measurements": {"summary": "Against measurements on amorphous metals, this method's mean error, and its root-mean-square error in a change, were: density 3% high and 9% (31 cases); Young's modulus 9% low and 17% (58 cases, and 2 with no value). Over amorphous materials of all sorts, they were 1% high and 2% for 50 bond lengths, and 1% high and 13% for 53 coordination numbers. No formation energy or thermal conductivity was compared. Magnetisations were compared almost only for alloys rich in Fe, Co and Ni. The spins start parallel, so a dilute alloy can keep a moment here and really be no ferromagnet, as Co₄₅Y₅₅ did, with 0.12 T.", "properties": {"density": {"bar": "missed, with an error in a change of 9%, against a bar of 5.5% and 80% for predicting no change", "least_change_taken_as_resolved": "10%"}, "Young's modulus": {"bar": "missed, with an error in a change of 17% (20% among films), against a bar of 11% and 81% for predicting no change", "least_change_taken_as_resolved": "22%"}}}, "caution": "Some of these results are doubtful; see the notes after them.", "atoms_in_the_cell": {"Cu": 62, "N": 16, "Ni": 7, "Ti": 14}, "density_g_per_cm3": 7.536, "youngs_modulus_gpa": null, "mean_coordination": 10.768, "mean_bond_length_angstrom": 2.545, "formation_energy_ev_per_atom": -0.277, "bulk_modulus_gpa": null, "shear_modulus_gpa": null, "failures": [], "structure_from_the_learned_potential": {"cubic_cell_side_angstrom": 10.532, "positions_angstrom": {"Cu": [[1.09, 9.846, 5.108], [8.267, 5.051, 10.165], [1.343, 5.82, 9.245], [7.811, 0.063, 7.111], [0.828, 9.19, 9.793], [3.34, 0.204, 5.794], [8.719, 1.955, 8.416], [2.116, 3.661, 7.355], [5.814, 1.063, 8.284], [9.896, 5.573, 3.69], [4.408, 9.606, 7.634], [8.691, 6.494, 1.694], [0.758, 7.087, 5.376], [10.348, 3.892, 9.111], [9.022, 2.73, 0.313], [6.688, 5.822, 6.284], [3.695, 5.622, 8.913], [2.402, 7.547, 0.16], [8.377, 4.362, 5.376], [4.753, 7.732, 9.703], [7.025, 8.322, 6.479], [4.151, 2.373, 6.572], [1.61, 1.97, 5.532], [4.586, 4.749, 6.744], [2.292, 3.519, 9.675], [9.915, 0.555, 10.235], [4.845, 7.228, 7.226], [5.819, 0.668, 5.903], [10.422, 4.765, 0.977], [8.298, 6.972, 8.154], [0.86, 4.491, 5.283], [6.891, 3.126, 9.613], [9.904, 6.9, 10.125], [2.676, 7.834, 8.344], [10.102, 3.106, 6.747], [10.498, 5.519, 7.265], [10.017, 8.111, 3.638], [6.604, 3.043, 7.132], [3.935, 6.394, 4.969], [7.086, 7.185, 10.304], [0.826, 1.713, 8.475], [6.51, 9.161, 8.695], [3.238, 1.342, 8.496], [5.787, 3.263, 4.965], [7.446, 0.693, 10.179], [10.003, 10.216, 8.032], [5.381, 4.835, 0.18], [2.133, 8.156, 3.639], [4.643, 3.385, 8.765], [6.208, 5.494, 8.616], [10.005, 0.858, 5.984], [2.835, 8.329, 6.011], [0.73, 6.96, 1.781], [1.801, 10.075, 7.522], [2.44, 5.227, 1.034], [8.347, 4.513, 7.802], [4.965, 1.662, 10.438], [1.875, 5.733, 3.517], [9.526, 8.923, 6.092], [8.717, 8.969, 9.582], [3.221, 3.993, 4.895], [0.288, 7.805, 7.841]], "N": [[6.778, 9.018, 3.604], [9.158, 9.614, 2.676], [6.424, 0.15, 1.247], [4.023, 1.174, 1.587], [1.223, 0.851, 2.231], [4.761, 0.36, 4.295], [5.89, 3.047, 2.938], [3.615, 9.043, 2.604], [4.367, 5.116, 1.778], [9.778, 2.996, 2.226], [2.924, 2.563, 3.633], [7.973, 1.343, 3.51], [5.693, 8.042, 0.982], [2.184, 3.187, 1.054], [5.296, 6.909, 3.684], [7.589, 5.396, 2.958]], "Ni": [[7.907, 1.938, 5.329], [8.904, 6.716, 5.789], [1.828, 9.473, 1.576], [2.406, 5.976, 6.744], [9.866, 8.856, 1.154], [9.943, 2.799, 4.326], [3.16, 9.801, 9.702]], "Ti": [[3.953, 3.114, 2.1], [7.976, 3.371, 2.932], [8.23, 10.081, 4.28], [7.31, 7.067, 4.013], [4.291, 7.114, 1.978], [3.036, 0.557, 3.214], [1.224, 2.916, 2.723], [4.593, 9.775, 0.995], [7.332, 9.096, 1.662], [4.881, 8.917, 4.206], [5.682, 5.025, 3.175], [2.191, 1.251, 0.508], [6.038, 1.117, 2.957], [9.76, 0.922, 2.254]]}}, "structure_relaxed_by_dft": {"cubic_cell_side_angstrom": 10.494, "positions_angstrom": {"Cu": [[1.099, 9.776, 5.084], [8.222, 5.016, 10.097], [1.305, 5.782, 9.19], [7.763, 10.476, 7.13], [0.812, 9.036, 9.735], [3.28, 0.253, 5.81], [8.681, 1.946, 8.287], [2.02, 3.635, 7.292], [5.77, 1.032, 8.324], [9.836, 5.565, 3.604], [4.344, 9.599, 7.649], [8.659, 6.512, 1.648], [0.746, 7.047, 5.309], [10.277, 3.865, 8.993], [9.034, 2.677, 0.213], [6.625, 5.782, 6.21], [3.669, 5.584, 8.961], [2.414, 7.47, 0.185], [8.301, 4.353, 5.221], [4.726, 7.666, 9.732], [6.933, 8.31, 6.377], [4.087, 2.388, 6.624], [1.584, 2.006, 5.312], [4.526, 4.741, 6.778], [2.208, 3.506, 9.631], [9.967, 0.51, 10.144], [4.82, 7.208, 7.232], [5.78, 0.677, 5.933], [10.383, 4.743, 0.91], [8.162, 6.953, 8.099], [0.773, 4.412, 5.147], [6.897, 3.104, 9.613], [9.832, 6.863, 10.028], [2.66, 7.78, 8.338], [10.013, 3.091, 6.618], [10.445, 5.467, 7.163], [9.958, 8.089, 3.578], [6.475, 3.063, 7.204], [3.876, 6.403, 4.962], [7.048, 7.141, 10.324], [0.817, 1.702, 8.377], [6.441, 9.044, 8.643], [3.242, 1.3, 8.554], [5.771, 3.2, 5.006], [7.508, 0.625, 10.069], [9.963, 10.114, 7.98], [5.536, 4.852, 0.295], [2.174, 8.12, 3.631], [4.6, 3.341, 8.898], [6.138, 5.471, 8.601], [10.04, 0.83, 6.007], [2.816, 8.312, 6.027], [0.724, 6.916, 1.765], [1.796, 10.023, 7.547], [2.466, 5.192, 1.052], [8.279, 4.513, 7.682], [5.185, 1.632, 0.067], [1.883, 5.714, 3.479], [9.455, 8.874, 6.01], [8.657, 8.917, 9.519], [3.211, 4.033, 4.882], [0.276, 7.744, 7.74]], "N": [[6.739, 9.177, 3.557], [9.153, 9.63, 2.622], [6.449, 0.24, 1.193], [4.069, 1.175, 1.643], [1.279, 0.842, 2.161], [4.724, 0.423, 4.341], [5.898, 3.046, 3.006], [3.619, 9.035, 2.645], [4.397, 5.108, 1.831], [9.776, 3.004, 2.085], [2.853, 2.543, 3.705], [8.083, 1.507, 3.591], [5.695, 8.01, 1.036], [2.262, 3.207, 1.071], [5.317, 6.936, 3.763], [7.588, 5.396, 2.937]], "Ni": [[7.893, 1.916, 5.543], [8.853, 6.668, 5.744], [1.771, 9.44, 1.556], [2.354, 5.959, 6.739], [9.796, 8.806, 1.11], [9.723, 2.614, 4.167], [3.099, 9.706, 9.746]], "Ti": [[3.984, 3.116, 2.207], [7.93, 3.43, 2.671], [8.271, 10.173, 4.232], [7.304, 7.13, 3.943], [4.27, 7.096, 2.071], [3.039, 0.5, 3.227], [1.219, 2.953, 2.702], [4.586, 9.734, 1.04], [7.31, 9.115, 1.658], [4.917, 8.936, 4.267], [5.67, 5.034, 3.314], [2.328, 1.296, 0.537], [6.047, 1.09, 2.994], [9.841, 0.906, 2.129]]}}, "notes_on_the_results": {"known_limit": "A later test found that the cells of amorphous Cu₆₃N₁₆Ti₁₄Ni₇ have partly unmixed. On average, Cu is 90% of the atoms in a cell's richer half and 38% in the other, where a random mix would give about 71% and 55%. The means over the cells may therefore depend on their size, and needn't be a uniform film's.", "why_null": "Values of youngs_modulus_gpa, bulk_modulus_gpa and shear_modulus_gpa that aren't known to be sound are left out."}, "run_times": ["melt and quench on the learned potential PET-MAD-S 1.6, 6 runs (99 to 101 atoms): 5,612 to 10,035 s each on 4 vCPUs (AMD EPYC, Intel Xeon).", "r²SCAN relaxation in VASP, 6 runs (99 to 101 atoms): 578 to 4,506 s each on 16 vCPUs (AMD EPYC, Intel Xeon).", "r²SCAN elastic constants in VASP, 6 runs (99 to 101 atoms): 1,457 to 2,183 s each on 16 vCPUs (AMD EPYC, Intel Xeon)."]}